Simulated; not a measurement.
{"formula": "InGa3N4", "space_group": "Cm", "property": "point defect", "of": {"defect": "N vacancy", "site": ["N", "2a", 0.4265, 0, 0.7427]}, "method": {"name": "HSE06 supercell at one k-point, with the atoms held where r²SCAN left them after a search in PBEsol, and corrected for its size", "program": "VASP 6.6.1, with our DFT code for the band gap and the permittivities, and pydefect 0.10.1 for the correction", "known_error": "Seven anion vacancies' levels were 0.5 eV from measured ones on average."}, "notes": ["VASP then ran HSE06 on one of the defect's structures and on the perfect cell, with the atoms held. Those are the states that were stable in r²SCAN or might become so, and the hybrid hasn't tested any other charge. The valence-band top is the perfect cell's highest level, moved by r²SCAN's step from its k-point to the true top, and the gap of 2.2 eV is HSE06's by our DFT code.", "A shallow level's depth isn't the hybrid's own, since the model takes its mass and permittivity from the study in r²SCAN.", "The remaining notes are on the crystal's structure and ground state.", "The gap in r²SCAN is typically 20 to 30% too narrow, by our tests."], "caution": "Some of these results are doubtful; see the notes after them.", "structure": {"cell": {"a": 12.063, "b": 3.266, "c": 5.681, "beta": 117.8}, "sites": [["In", "2a", 0, 0, 0], ["Ga", "2a", 0.2459, 0, 0.5812], ["Ga", "2a", 0.4981, 0, 0.5038], ["Ga", "2a", 0.7542, 0, 0.0913], ["N", "2a", 0.1994, 0, 0.1997], ["N", "2a", 0.4265, 0, 0.7427], ["N", "2a", 0.6864, 0, 0.6925], ["N", "2a", 0.9374, 0, 0.2919]], "relaxed_in": "r²SCAN", "starting_structure": "an ordered model of a disordered alloy, made by putting other elements into a structure from the Materials Project or the Crystallography Open Database and relaxing it with the learned potential PET-OMat"}, "values": {"host_band_gap_eV": 2.18, "stable_charges": [1, 0], "further_charges_may_be_stable": true, "transition_levels": [{"charges": "+1/0", "above_valence_band_eV": 2.16, "below_conduction_band_eV": 0.02, "kind": "shallow donor"}]}, "ground_state": {"method": "r²SCAN", "program": "our DFT code", "energy_above_hull_meV_per_atom": 55, "magnetic_order": "none"}, "notes_on_the_results": {"notes": ["Charges from +3 to +1 were calculated, in a supercell of 72 atoms whose images lie 9.8 Å apart. There, at one mean-value k-point, away from Γ, VASP relaxed seven defect structures with PBEsol, and then, with r²SCAN, the best at each charge that the defect held. A relaxation stops, often at its first step in the second functional, once it is predicted to gain under 4 meV more in the first or 8 meV in the second, and that gain is counted. One that runs out of steps may have up to 50 meV left. The size correction (after Kumagai and Oba) uses a static permittivity of 10.6 to 11.5 by axis. Of three sites it is on the one that is lowest at a charge of +3, by 0.97 and 0.99 eV in PBEsol. Its other charges were started only there, and on another site its levels may differ. Of the four sites that N has, only three were calculated.", "As the Fermi level rises through the gap, the defect's charge goes from +1 to 0. (+1/0) is shallow: no supercell had that charge, and a hydrogen-like model with a calculated band mass of 0.15 free-electron masses binds it by roughly 0.018 eV. No negative state was found to be stable in the gap.", "Counting from the valence-band top, the study from r²SCAN's energies, in the same gap, has (+1/0) shallow, about 0.018 eV from the conduction-band bottom by a hydrogen-like model.", "At a charge of +1, its 2 nearest Ga (at first 1.92 Å away) move about 0.2 Å outwards, and its 2 nearest In (at first 2.09 Å away) move about 0.2 Å inwards.", "No run was made at a charge of 0, so a deeper state there isn't ruled out. No run was made at a negative charge, since the search stops where PBEsol shows no level of the defect's own for more electrons, so such a state isn't ruled out."]}, "run_times": {"this_property": ["Our DFT code, r²SCAN single point (8 atoms, 96 k-points): 4 s on 4 vCPUs (AMD EPYC).", "Our DFT code, HSE06 single point with band energies (8 atoms, 225 k-points, bands at 1 k-point): 77 s on 16 vCPUs (AMD EPYC).", "Our DFT code, r²SCAN single point with band energies (8 atoms, 225 k-points, bands at 4 k-points): 9 s on 4 vCPUs (AMD EPYC).", "Our DFT code, r²SCAN DFPT Γ-point phonons, permittivity and Born charges with their ground state (8 atoms, 240 k-points, 1,080-point k-mesh for the density and further k-points of its own for the field's response): 61 s on 16 vCPUs (AMD EPYC).", "pydefect, finite-size charge corrections, 13 runs: 2 to 4 s each on 4 vCPUs, summing to 31 s.", "Its runs, timed or not, include those on the perfect crystal, and the semilocal search for the defect's structures."]}}